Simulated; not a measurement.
{"formula": "ZrTe2", "space_group": "P6_3mc", "property": "relaxed structure and formation energy", "method": {"name": "r²SCAN+rVV10", "program": "dft", "known_error": "On layered crystals in our tests, it missed measured formation enthalpies by 0.08 eV per atom and volumes by 1.9% on average. Its competing phases and elements may have used any of our builds. Put on one zero, their energies agreed within 0.13 meV per atom in nine of ten, but about one magnetic run in fifty ended in another state."}, "notes": ["A learned potential took the relaxation's first steps, and DFT finished it. No distortion of lower symmetry was looked for, except any that an order of spins or orbitals brings, so the crystal may be unstable against one.", "The values with spin–orbit coupling rest on a further run, with no atom moved. All the others leave it out.", "The hull is built from a list of measured and predicted phases of these elements, in the same method. Most of those were relaxed by a learned potential and then loosely by DFT, which in a few left the potential's cell as it was.", "In our tests the cohesive energies of 22 transition metals missed by 0.4 eV per atom on average, and a compound carries its elements' errors in proportion.", "The states at the Fermi level are averaged over about 0.1 eV.", "A label such as Te1 counts that element's sites, in the structure's order.", "The formation energy is relative to ω-Zr (lower in r²SCAN+rVV10 than its usual form) and trigonal Te."], "structure": {"cell": {"a": 3.99, "c": 13.759}, "sites": [["Zr", "2b", "1/3", "2/3", 0], ["Te", "2a", 0, 0, 0.1291], ["Te", "2b", "1/3", "2/3", 0.3717]], "relaxed_in": "r²SCAN+rVV10", "before_relaxation": {"source": "a calculated one from the Open Quantum Materials Database", "space_group": "P6_3mc", "cell": {"a": 3.967, "c": 14.174}, "sites": [["Zr", "2b", "1/3", "2/3", 0], ["Te", "2a", 0, 0, 0.1284], ["Te", "2b", "1/3", "2/3", 0.3724]]}}, "values": {"formation_energy_eV_per_atom": -1.048, "energy_above_hull_meV_per_atom": 9, "cohesive_energy_eV_per_atom": 4.71, "band_gap_eV": 0.0, "states_at_fermi_level_per_eV_per_atom": 0.22, "unenhanced_sommerfeld_coefficient_mJ_per_K2_per_mol_of_atoms": 0.51, "density_g_per_cm3": 6.06, "volume_Å3_per_atom": 31.62, "magnetic_order": "none", "formation_energy_with_spin_orbit_eV_per_atom": -1.044, "band_gap_with_spin_orbit_eV": 0.0, "states_at_fermi_level_with_spin_orbit_per_eV_per_atom": 0.29, "dimensions_of_bonding": 2, "is_polar": true, "nearest_neighbours_Å": {"Zr–Te": 2.9}, "neighbours": {"Zr": "6 Te (3 at 2.90 and 3 at 2.91 Å) [ZrTe₆ octahedron, angles 87 to 93°]", "Te1": "3 Zr at 2.91 Å", "Te2": "3 Zr at 2.90 Å"}, "shortest_distances_of_other_pairs_Å": {"Zr–Zr": 3.99}, "lowest_mixture_of_other_formulas": [{"formula": "Zr5Te8", "space_group": "C2/m", "share_of_atoms": 0.619, "formation_energy_eV_per_atom": -1.08, "structure_is_by_analogy": true}, {"formula": "ZrTe3", "space_group": "P2_1/m", "share_of_atoms": 0.381, "formation_energy_eV_per_atom": -0.831, "structure_is_from": "the Materials Project"}], "energy_above_that_mixture_meV_per_atom": -63}, "measured": ["Measured on ZrTe2 (P-3m1): cohesive energy 4.58 eV per atom (heats of formation).", "Measured on ZrTe2 (P-3m1): density 6.38 g/cm³.", "Measured on ZrTe2 (P-3m1): formation enthalpy -294.1 kJ/mol (powder, 298.15 K, fluorine combustion calorimetry)."], "notes_on_the_results": {"notes": ["Through its 6 Te, Zr shares edges with 6 Zr.", "The strongest bonds, judged by their lengths, form layers, and the shortest contact between those is Te–Te at 4.06 Å.", "The crystal lies 9 meV per atom above another structure of this formula, one from the Materials Project in space group P-3m1. That structure has a formation energy of −1.057 eV per atom and 30.9 Å³ per atom, and is listed with 3 atoms in its primitive cell. On its own mesh of k-points, that structure's gap is zero in r²SCAN+rVV10. The Materials Project or the COD lists a sample in that space group.", "No lower state came from starting with parallel spins.", "It has no gap, as the valence and conduction bands overlap, by at least 0.29 eV.", "With spin–orbit coupling it has no gap, as the valence and conduction bands overlap by at least 0.62 eV. Without it there is none, as they overlap by at least 0.29 eV. The two overlaps come from different k-points, so a change in them needn't all be the coupling's."]}, "run_times": {"relaxation_and_ground_state": ["The learned potential PET-MAD, first guess at the structure, which DFT may not use (6 atoms): 12 s on 4 vCPUs (AMD EPYC).", "r²SCAN+rVV10 single point, 4 runs (6 atoms): from 8 s (243 k-points, light settings) to 21 s (243 k-points, spin-polarised, light settings) on 4 vCPUs (AMD EPYC), summing to 66 s.", "r²SCAN+rVV10 relaxation (6 atoms, 243 k-points, 7 steps): 23 s on 4 vCPUs (AMD EPYC).", "r²SCAN+rVV10 relaxation (6 atoms, 588 k-points, 5 steps): 14 s on 16 vCPUs (AMD EPYC).", "r²SCAN+rVV10 single point with band energies, 2 runs (6 atoms, 300 k-points): 12 s (bands at 123 k-points) and 14 s (bands at 358 k-points) on 16 vCPUs (AMD EPYC).", "r²SCAN+rVV10 single point with band energies (6 atoms, 300 k-points, bands at 8 k-points): 12 s on 4 vCPUs (AMD EPYC).", "r²SCAN+rVV10 single point with density of states (6 atoms, 192 k-points, 1,536-point k-mesh for the density of states): 18 s on 4 vCPUs (AMD EPYC).", "r²SCAN+rVV10+SOC single point with density of states (6 atoms, 192 k-points, 1,536-point k-mesh for the density of states): 29 s on 16 vCPUs (AMD EPYC).", "r²SCAN+rVV10+SOC single point with band energies (6 atoms, 192 k-points, bands at 8 k-points): 10 s on 16 vCPUs (AMD EPYC).", "Together these used 30 vCPU-minutes."]}}